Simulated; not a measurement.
{"formula": "Cu12Au3Zn", "space_group": "P4/mmm", "property": "orbital make-up of the electronic states", "method": {"name": "r²SCAN, with Löwdin's projections of the states", "program": "our DFT code", "known_error": "In our tests on 61 crystals, our DFT code and VASP agreed within 0.05 eV on a centre and 1 point on a share nine times in ten, but another choice of orbitals often changes a share by 10 to 60% of itself, and typically moves a centre by 0.1 eV, or by 0.3 for an early metal's d and 0.7 for a metal's p."}, "notes": ["Our DFT code projects the states on free atoms' orbitals, made orthogonal by Löwdin's method, and our own script averages over energy, so counts and shares are approximate.", "A shell's centre is the mean energy of the middle 80% of its filled states, over all its element's atoms, and its marks are the means around their 10% and 90% points. Its count includes its share of the bonds, so a formally empty shell has one too.", "In our tests against measurement (in arXiv:1505.05245 and arXiv:2007.11150), r²SCAN put the d states of Zn and Cd 1.6 to 3.2 eV too high.", "Energies are from the Fermi level, and states are counted down to −12 eV, or −17 for Zn 3d. A shell may have gaps between its marks, so its centre is a mean and needn't be a level. Weight in a distant band can pull a mark far out, and the centre too.", "Densities of states are of both spins, and are converged to about 5%, except beside narrow peaks and in dips. Those at the Fermi level are averaged over about 0.1 eV, so beside a steep edge they take in its tail.", "These states are calculated without spin–orbit coupling, which would split Au 5d."], "caution": "Some of these results are doubtful; see the notes after them.", "values": {"filled_shells": {"Cu 3d": {"electrons_per_atom": 9.8, "centre_eV": -2.87, "lower_mark_eV": -4.5, "upper_mark_eV": -1.8}, "Au 5d": {"electrons_per_atom": 9.7, "centre_eV": -5.26, "lower_mark_eV": -6.5, "upper_mark_eV": -2.4}, "Zn 3d": {"electrons_per_atom": 10.0, "centre_eV": -7.71, "lower_mark_eV": -7.9, "upper_mark_eV": -7.1}}, "states_at_the_fermi_level_per_eV_per_atom": 0.28, "mean_states_per_eV_per_atom_in_ranges_from_the_fermi_level": {"−1.5 to 0 eV": 0.32, "−0.3 to 0 eV": 0.28, "0 to 0.3 eV": 0.28, "0 to 1.5 eV": 0.26}, "shares_at_the_fermi_level_percent": {"Cu 3d": 25, "Au 5d": 6, "the rest": 69}, "states_at_the_fermi_level_per_eV_per_atom_of_its_element": {"Cu 3d": 0.095, "Au 5d": 0.09, "Zn 3d": 0.01}}, "structure": {"cell": {"a": 3.711, "c": 14.825}, "sites": [["Cu", "1a", 0, 0, 0], ["Cu", "1b", 0, 0, 0.5], ["Cu", "2g", 0, 0, 0.2554], ["Cu", "4i", 0, 0.5, 0.1272], ["Cu", "4i", 0, 0.5, 0.382], ["Au", "1c", 0.5, 0.5, 0], ["Au", "2h", 0.5, 0.5, 0.2539], ["Zn", "1d", 0.5, 0.5, 0.5]], "relaxed_in": "r²SCAN", "starting_structure": "a calculated one from the Alexandria database"}, "ground_state": {"method": "r²SCAN", "program": "our DFT code", "energy_above_hull_meV_per_atom": 8, "magnetic_order": "none"}, "notes_on_the_results": {"notes": ["Within 1.5 eV of the Fermi level the density of states, per eV and atom and averaged over about 0.1 eV, is highest (0.58) at the lower end of that range. Within 1.5 eV of the Fermi level it is lowest (0.24) at +0.95 eV.", "The rest of the states lies in shells that aren't named, such as most elements' outer s, or in no orbital, as between the atoms. At the Fermi level it is so large that the named shells are a poor description. Most metals' empty p shells aren't projected on, so their neighbours' counts and shares take in part of that weight."]}, "run_times": {"this_property": ["Our DFT code, r²SCAN single point with density of states (16 atoms, 300 k-points, 1,620-point k-mesh for the density of states): 33 s on 16 vCPUs (AMD EPYC)."]}}